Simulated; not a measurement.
{"formula": "Ag2AlSbTe4", "space_group": "I-4", "property": "piezoelectric response", "method": {"name": "r²SCAN+rVV10, from the Berry phases and stresses of strained cells, the Born charges and the vibrations at Γ, at 0 K, with the response to a field in r²SCAN", "program": "dft", "known_error": "In our tests of r²SCAN on three crystals like wurtzite, d₃₃ was 2 to 20% from the measured one, and a soft crystal's coefficients, or those whose electrons' and atoms' parts largely cancel, can be much further off."}, "notes": ["The coefficients are the independent ones of one domain, in Voigt's notation, with x along a and y in the plane of a and b. e is for a held strain, and d for a free crystal. Both change sign in the inverted crystal.", "The values leave out spin–orbit coupling.", "The remaining notes are on the crystal's structure and ground state.", "r²SCAN+rVV10 puts Cu's and Ag's filled d levels too high, so such a compound's gap is typically 0.6 to 1.1 eV too narrow, and can close.", "With spin–orbit coupling a gap in r²SCAN+rVV10 is usually too narrow, so it needn't be nearer the real one than the gap without."], "caution": "Some of these results are doubtful; see the notes after them.", "structure": {"cell": {"a": 6.465, "c": 12.782}, "sites": [["Ag", "2a", 0, 0, 0], ["Ag", "2c", 0, 0.5, 0.25], ["Al", "2b", 0, 0, 0.5], ["Sb", "2d", 0, 0.5, 0.75], ["Te", "8g", 0.2242, 0.2533, 0.3861]], "relaxed_in": "r²SCAN+rVV10", "starting_structure": "a calculated one from the Alexandria database"}, "values": {"largest_longitudinal_e_C_per_m2": null, "largest_longitudinal_d_pC_per_N": null, "largest_shear_d_pC_per_N": null, "size_of_hydrostatic_d_pC_per_N": null, "largest_longitudinal_g_mV_m_per_N": null, "largest_thickness_coupling_k2_percent": null, "largest_shear_thickness_coupling_k2_percent": null, "largest_clamped_film_e31f_C_per_m2": null, "largest_harvesting_figure_GPa": null, "e_C_per_m2": null, "d_pC_per_N": null}, "ground_state": {"method": "r²SCAN+rVV10", "program": "dft", "energy_above_hull_meV_per_atom": 121, "magnetic_order": "none"}, "notes_on_the_results": {"notes": ["No reliable coefficients were found. With the atoms free, the lowest eigenvalue of the elastic constants, which counts a shear's constant twice, is −66.5 GPa, and still −44.2 GPa with the vibrations and strains stiffened by their likely error, so in this method the structure is mechanically unstable. The lowest eigenvalue belongs to the strain ε₄, with x along a and y in the plane of a and b. What the strained cells gave in r²SCAN+rVV10 follows. Those numbers are for a cell that is held in this shape, and don't count as results. Elastic constants, with the atoms free and no field: C₁₁ = 50.7, C₁₂ = 39.8, C₁₃ = 40.2, C₃₃ = 51.6, C₄₄ = −33.3, C₆₆ = 7.9 and C₁₆ = 1.8 GPa. Piezoelectric stress coefficients, with x along a and y in the plane of a and b: e₁₄ = 1.94, e₁₅ = −1.00, e₃₁ = −0.17 and e₃₆ = 0.48 C/m².", "The lowest vibration at Γ, at 16 cm⁻¹, is too near zero to tell whether the crystal would distort."]}, "run_times": {"this_property": ["r²SCAN+rVV10 finite-difference Γ-point phonons with their ground state, 2 runs (8 atoms): 2.4 min (5×5×5 k-mesh) and 6.8 min (432 k-points) on 16 vCPUs (Intel Xeon).", "r²SCAN DFPT permittivity and Born charges with their ground state (8 atoms, 5×5×5 k-mesh, further k-points of its own for the field's response): 34 s on 16 vCPUs (AMD EPYC).", "r²SCAN+rVV10 single point with Berry-phase polarisation, 3 runs (8 atoms, 5×5×5 k-mesh): 22 to 36 s each on 4 vCPUs (Intel Xeon), summing to 91 s.", "r²SCAN+rVV10 single point with Berry-phase polarisation, 2 runs (8 atoms, 5×5×5 k-mesh): 19 to 23 s each on 16 vCPUs (Intel Xeon).", "Together these used 2.9 vCPU-hours."]}}